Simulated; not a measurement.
{"formula": "InCrTaO6", "space_group": "P4_2nm", "property": "band gap and magnetic moments under pressure", "method": {"name": "r²SCAN+U (U = 1 eV on Cr), from cells of slightly less and more volume with the shape and atoms relaxed, at 0 K", "program": "dft", "known_error": "In our tests of r²SCAN on nine mostly stiff crystals without moments, the gap's dE/d ln V was on average 1.0 eV from the measured one and its dE/dP 7 meV per GPa, though a soft crystal's error per GPa can be many times that, and those tests say nothing of a magnet's slopes."}, "notes": ["The slopes leave out spin–orbit coupling, which can change them.", "The remaining notes are on the crystal's structure and ground state.", "r²SCAN+U can choose the wrong magnetic order, or give one to a crystal that really has none."], "caution": "Some of these results are doubtful; see the notes after them.", "values": {"gap_slope_with_pressure_meV_per_GPa": 3.0, "gap_slope_with_log_volume_eV": -0.67, "least_direct_gap_slope_with_log_volume_eV": -0.82, "log_moment_slope_with_log_volume": 0.98, "hydrostatic_bulk_modulus_GPa": 226}, "structure": {"cell": {"a": 4.678, "c": 9.289}, "sites": [["In", "2a", 0, 0, 0], ["Cr", "2a", 0, 0, 0.3316], ["Ta", "2a", 0, 0, 0.6641], ["O", "4c", 0.1827, 0.1827, 0.4965], ["O", "4c", 0.2031, 0.2031, 0.1817], ["O", "4c", 0.215, 0.215, 0.8196]], "relaxed_in": "r²SCAN+U (U = 1 eV on Cr)", "starting_structure": "a calculated one from the Alexandria database"}, "ground_state": {"method": "r²SCAN+U", "program": "dft", "energy_above_hull_meV_per_atom": 90, "band_gap_eV": 0.46, "band_gap_with_spin_orbit_eV": 0.46, "magnetic_order": "ferromagnetic"}, "notes_on_the_results": {"notes": ["With 2% less and more volume (steps of 0.02 in ln V), and the shape and atoms relaxed, in the same magnetic order, the pressure changes by +4.73 and −4.29 GPa, which is a bulk modulus of 226 GPa. Each 1% of volume changes a by 0.37% and c by 0.25%.", "The r²SCAN+U gap changes by +12 meV when squeezed and by −15 meV when stretched, so dE/d ln V is −0.67 eV and dE/dP is 3.0 meV per GPa.", "The least direct gap changes by +15 meV when squeezed and by −18 meV when stretched, so its dE/d ln V is −0.82 eV and its dE/dP is 3.7 meV per GPa.", "The integral of the spin density's size, which is 0.28 μB per atom, changes by −1.82% when squeezed and by +2.08% when stretched, so d ln m/d ln V is 0.98. The net moment doesn't change.", "A slope of under 1 eV in the volume is within the method's error, so even its sign is unsure.", "The remaining notes are on the crystal's structure and ground state.", "In our tests on oxides of tetravalent or pentavalent Cr, so narrow a gap in r²SCAN with a U was typically a quarter of HSE06's. So it may be several times too narrow, though the only one that we could set against measurement was too wide."]}, "run_times": {"this_property": ["r²SCAN+U relaxation in a fixed cell, 5 runs (18 atoms, 192 k-points, spin-polarised): from 12 s (1 step) to 37 s (5 steps) on 16 vCPUs, summing to 2.0 min.", "r²SCAN+U single point with band energies, 3 runs (18 atoms, 192 k-points, bands at 31 k-points, spin-polarised): 12 to 26 s each on 16 vCPUs, summing to 51 s.", "Together these used 45 vCPU-minutes."]}}